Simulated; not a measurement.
{"formula": "CaPd4Ag", "space_group": "F-43m", "property": "optical response and colour of a metal", "method": {"name": "r²SCAN", "program": "dft", "known_error": "In our tests on 21 metals, its reflectance near 633 nm missed the measured one by 4 percentage points in the median, but by 19 to 28 in copper, TiN and AuAl₂, and in an earlier test by 38 in VN."}, "notes": ["The spectrum is that of independent particles, without local fields or spin–orbit coupling. The free electrons' damping isn't calculated, but taken as 0.1 eV. The transitions between bands are smeared by 0.1 eV, and their lifetimes, which would smooth peaks and dips, are left out.", "A reflectance is a flat surface's at normal incidence, and the colour is that of its mirror reflection in daylight. They and ε are means over polarisations. The film is free-standing and has that mean ε, and the sunlight is AM1.5G. The sphere is far smaller than the wavelength, and a value for a range is a mean over photon energy.", "The lowest plasmon is taken as the first energy at which ε₁ rises through zero with an ε₂ under 2, or under 5 if that zero is sharp. The strongest peak of energy loss can lie far higher. Over 8 eV ε₁ often grazes zero, so the plasmon can be many eV wide, and another zero could have counted. Its energy hasn't been tested against measurement."], "structure": {"cell": {"a": 7.505}, "sites": [["Ca", "4a", 0, 0, 0], ["Pd", "16e", 0.6246, 0.6246, 0.6246], ["Ag", "4c", 0.25, 0.25, 0.25]], "relaxed_in": "r²SCAN", "starting_structure": "a calculated one from the Alexandria database"}, "values": {"unscreened_plasma_energy_of_free_electrons_eV": 4.68, "lowest_plasmon_eV": 8.38, "interband_onset_eV": null, "reflectance_percent": {"450 nm": 51, "550 nm": 60, "633 nm": 60, "650 nm": 62}, "permittivity_at_633_nm": {"ε1": -7.2, "ε2": 14}, "interband_ε2": {"0.5 eV": 104, "0.75 eV": 55, "1 eV": 38, "1.25 eV": 23, "1.5 eV": 19, "2 eV": 14, "3 eV": 9.2, "5 eV": 4.1}, "plasmonic_quality_−ε1/ε2_at_633_nm": 0.52, "colour_CIELAB": {"L*": 81, "a*": -3, "b*": 8, "C*": 8}, "sunlight_absorbed_by_an_opaque_piece_percent": 34, "daylight_through_a_10_nm_film_percent": 31, "absorption_of_a_small_sphere_in_water_um2_per_um3": {"400 to 700 nm": 24, "700 to 1350 nm": 5.0}, "mean_interband_ε2_from_800_to_2500_nm": 43}, "ground_state": {"method": "r²SCAN", "program": "dft", "energy_above_hull_meV_per_atom": 16, "magnetic_order": "none"}, "notes_on_the_results": {"notes": ["The mean ε₁ first rises through zero at 5.17 eV, but with an ε₂ of 4.3 that is too damped to count as a plasmon. With such a loss a zero counts only if its width is under a fifth of its energy, and this one's width is more than that energy. The lowest zero that is sharp, or has little loss, is the plasmon at 8.38 eV.", "The mean ε₂ of the transitions between bands is already over 1 at 0.3 eV, the lowest energy that is looked at, so no onset is given. A clear window, in which it stays under 1 just above the plasmon, is looked for only where the plasmon lies under 5 eV.", "Between 0.5 and 5 eV, a small sphere of it in water absorbs with its most prominent peak at 4.28 eV, where its cross-section for each volume is 95 μm² per μm³ and ε is −2.3 + 4.5i. The sphere's plasmon needs ε₁ near −3.5 and a small ε₂."]}, "run_times": {"this_property": ["r²SCAN single point with independent-particle optics (6 atoms, 8×8×8 k-mesh, 109 bands, k·p interpolation between the k-points): 42 s on 4 vCPUs (AMD EPYC)."]}}